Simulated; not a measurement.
{"formula": "BeHBr", "space_group": "Cmc2_1", "property": "electric field gradients and quadrupole couplings", "method": {"name": "r²SCAN+rVV10", "program": "dft", "known_error": "In our tests on 74 crystals, 83 quadrupole couplings of various elements lay typically 10% from the measured ones, and within 25% four times in five, though small ones can be far off."}, "notes": ["The gradients are for atoms at rest. Vzz is the tensor's principal value of largest size. A coupling is the size of eQVzz/h, for the isotope's tabulated quadrupole moment Q (Stone, IAEA, INDC(NDS)-0833, 2021).", "Our tests had no ²H.", "The remaining notes are on the crystal's structure and ground state.", "The gap in r²SCAN+rVV10 is typically 20 to 30% too narrow, by our tests."], "caution": "Some of these results are doubtful; see the notes after them.", "values": {"sites": {"Be": {"Vzz_1e21_V_per_m2": -0.3, "asymmetry": 0.88, "isotope": "9Be", "quadrupole_coupling_size_MHz": 0.381, "highest_NQR_line_MHz": 0.214}, "H": {"Vzz_1e21_V_per_m2": 1.51, "asymmetry": 0.3, "isotope": "2H", "quadrupole_coupling_size_MHz": 0.105, "highest_NQR_line_MHz": 0.086}, "Br": {"Vzz_1e21_V_per_m2": -23.0, "asymmetry": 0.72, "Vzz_axis": "at 89° to its shortest bond (to Be)", "isotope": "79Br", "quadrupole_coupling_size_MHz": 172, "highest_NQR_line_MHz": 93.2}}}, "structure": {"cell": {"a": 3.497, "b": 13.547, "c": 4.137}, "sites": [["Be", "4a", 0, 0.0547, 0], ["H", "4a", 0, 0.038, 0.3403], ["Br", "4a", 0, 0.3546, 0.3888]], "relaxed_in": "r²SCAN+rVV10", "starting_structure": "a guess, made by putting other elements into another crystal's structure, and relaxing or resizing it with learned potentials"}, "ground_state": {"method": "r²SCAN+rVV10", "program": "dft", "energy_above_hull_meV_per_atom": 0, "magnetic_order": "none"}, "notes_on_the_results": {"notes": ["By Löwdin's projections, Br's p orbital along the axis of Vzz holds 1.89 electrons, and the two across it 1.65 each on average. These counts move charge from anions to cations, so they compare only between sites with like neighbours, and to about 0.03 electron. In our tests such counts followed large changes of a gradient, but not always those of about 10%.", "Where the asymmetry is near 1, Vzz's sign and axis say little."]}, "run_times": {"this_property": ["r²SCAN+rVV10 single point with electric field gradients (6 atoms, 450 k-points): 9 s on 4 vCPUs (AMD EPYC).", "r²SCAN+rVV10 single point (6 atoms, 450 k-points): 12 s on 4 vCPUs (AMD EPYC).", "Together these used 84 vCPU-seconds."]}}